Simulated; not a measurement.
{"property": "capture of carriers at a defect's level", "host": "bixbyite In₂O₃", "formula": "In2O3", "space_group": "Ia-3", "defect": "N on a site of O", "symbol": "N_O", "level": "(+5/+4)", "series": ["Capture at the levels of N_O in bixbyite In₂O₃", "Capture at the (+5/+4) level of N_O in bixbyite In₂O₃, alone and with a neighbouring defect", "Capture at the (+5/+4) level of defects on a site of O in bixbyite In₂O₃", "Capture at the (+5/+4) level of N on an anion's site, in several hosts"], "method": "Every value is calculated by DFT, and not measured, in our plane-wave PAW DFT code. Each is under its method's name: the screened hybrid HSE06; DD-r²SCAN, which is r²SCAN with a share of 1/ε∞ = 0.232 of unscreened exact exchange; the middle-range hybrid HISS; or plain r²SCAN, whose gap is too narrow. The cell has 160 sites, on r²SCAN's lattice, with one mean-value k-point and smooth cutoffs centred on 510 eV (HSE06 and HISS) and 540 eV (DD-r²SCAN and r²SCAN). Each charge's start came from a search of many sites, shapes and spins in r²SCAN and HSE06, on an earlier build. HSE06 relaxed those starts. To find two states that a downhill path joins, one charge's structure is then given the other charge and relaxed. Each method relaxed both states at those spins, and followed each along the line through the minima, with closed shells kept unpolarised. Lower electronic states were searched for at both minima's structures, and not at the other points. The points take a looser SCF tolerance than the default, which moved a test's energy by under 0.2 meV. Where the carrier leaves its orbital on the defect, the difference of the two curves is extended as a straight line. Levels have Kumagai and Oba's correction (Phys. Rev. B 89, 195205), and count from that method's own band edges. The ions beyond the cell are added, as a second vibration that a point charge displaces, to the relaxation energies, Huang–Rhys factors, light, barriers and cross-sections. Cross-sections follow Alkauskas, Yan and Van de Walle (Phys. Rev. B 90, 075202), on each method's anharmonic curves. All take HSE06's electron–phonon coupling with the bands within 26 meV of the edge, uncorrected for the cell's charge, and a point charge's Sommerfeld factor at HSE06's harmonic mean mass. That analysis is by our own code. There is no spin–orbit coupling, dispersion term, vibrational entropy or narrowing of the gap by vibrations.", "lab_check": {"result": "This kind missed most of the marks that were set before it was compared with measurements. Only its levels passed. The figures are HSE06's, mostly for Si, Ge and GaN, and no gate oxide or silicon nitride was checked.", "levels": "Passed in HSE06 and DD-r²SCAN, and missed in the other two. 55 of 57 were found, and missed by 0.13 eV on average (10% of the gap), and by up to 0.67. DD-r²SCAN's missed by 0.13, HISS's by 0.18 and r²SCAN's by 0.28. Differences within a host missed by 0.14 eV, which is 90% of their mean size, though those over 0.2 eV had the right sign in 93% of pairs. The only three in oxides (Ga₂O₃ and ZnO) were all about 0.4 eV too shallow (34 to 71% of their depth). HSE06's gaps of GaN and AlN are 8% too narrow, and the other hybrids' 5 to 16% too wide. Oxides' gaps may be further off.", "relaxation_energies": "Missed. 20 were too large by 0.17 eV on average (53% of the measured mean), as an offset and not a factor, and the other hybrids' were larger still. In GaN about 0.07 eV of that comes from how the measured ones are defined. Changes within a host were good to 28%, and those over 0.1 eV had the right sign in 96% of pairs. Ten phonon energies were 37% too low, largely as they leave out the ions beyond the cell.", "light": "Missed. All 16 energies were too low, by 0.45 eV on average (17%; DD-r²SCAN's missed by 12% and HISS's by 11%) and by up to 1.3 in ZnO, though changes over 0.2 eV within a host all had the right sign. Ten widths in GaN were within 11% on average, but their order was unreliable.", "cross_sections": "Missed badly. 30 of 44 got a value. The 16 that release under three times their relaxation energy were off by a median factor of 10, and by up to 10⁵. The other 14 were off by a median factor of about 6,000, and by up to 10¹⁰ or more, nearly all too low, as were all 7 at attractive centres.", "barriers": "Missed. The cross-sections' own had a value for only 11, which missed by 0.02 eV on average, or as much as their size. Of the 16 classical barriers on the curves, 8 were under 0.1 eV, and the rest were 0.12 to 2.3 eV. So a high barrier or a small cross-section here doesn't show that the real capture is slow."}, "known_error": "A random sample, of 69 levels of 25 defects, was repeated in HSE06 in a cell about twice as large, at one k-point. In gaps over 2 eV the levels moved by 0.3% of the gap on average, the relaxation energies by 1.5% of their mean and the barriers by 5% of theirs. In narrower gaps those were 1.3%, 7% and 27%, the last mostly in a few cases. Cross-sections typically moved under twofold, but at worst by over 10⁵ (in Ge). By the later, fuller set of those repeats, about one in nine distances between the minima, and one in seven Huang–Rhys factors, moved by 10% or more. Searching 26 crossings in all coordinates changed their barriers by about 20% of their mean, and lowered 5 by over 0.1 eV. In a small cell, VASP's HSE06 repeated 172 sums of the two relaxation energies to 0.3% of their mean in the wider gaps, and to 0.5% in the narrower. In one more it ended in another electronic state, and was 55% higher. A barrier that rests on an extended curve is rough. Searching 61 defects again, with three times the random moves, found a lower state at 7 of their 183 stable charges (4%).", "definitions": "Q is the mass-weighted distance along the straight line from the higher charge's minimum (x = 0) to the lower's (x = 1). A charge's relaxation energy is its energy at the other's structure above its own minimum. Its phonon energy is from the cell's curvature along Q about that minimum, and its Huang–Rhys factor counts the phonons in its relaxation. A barrier on the curves is the least classical energy at which the two states meet, with the carrier at its band's edge. Tunnelling or a crossing off the line can make a real activation energy far lower, and a repulsive centre's field adds to it. Marcus's is (released − λ)²/4λ, for the mean relaxation energy λ, where the two are within twofold. A capture is inverted if it releases more than the final charge's relaxation energy. Light's energies are vertical ones, between the level and that band's edge. They're given where they lie in the gap and both charges keep the carrier on the defect, and don't show that it glows. A width is at half height, for a Gaussian. It takes one vibration along the line for all those in the cell, and so is narrower than they would give wherever soft and stiff ones both take part. A cross-section is for direct capture by many phonons alone, into one final structure, and is the coefficient over √(3kT/m), with the density-of-states mass. It leaves out capture through excited or hydrogen-like states, other vibrations, Auger capture and light, so a real one can be far larger. The carrier is taken to be in its band, though many oxides trap holes by themselves. A host's atom between the sites, with an empty site beside it, has sometimes just swung aside by about 1 Å, with its bonds whole. A small v is a vacancy.", "notes_with_values_in_HSE06_unless_they_name_another_method": ["In this host HSE06 traps a hole with no defect, about 0.12 eV from its band's edge. So a defect binds one only by as much as its level is deeper than that.", "Some of these results are doubtful; see the notes after them."], "band_gap_eV": {"HSE06": 2.6, "DD-r²SCAN": 3.52, "HISS": 3.55, "r²SCAN": 1.67}, "level_above_valence_band_eV": {"HSE06": 0.18, "DD-r²SCAN": 0.47, "HISS": 0.54, "r²SCAN": -0.62}, "distance_between_the_minima_u½Å": {"HSE06": 3.6, "DD-r²SCAN": 3.64, "HISS": 3.55, "r²SCAN": 3.69}, "longest_move_of_an_atom_Å": {"HSE06": 0.24, "DD-r²SCAN": 0.27, "HISS": 0.2, "r²SCAN": 0.37}, "part_of_each_relaxation_energy_from_ions_beyond_the_cell_eV": 0.22, "states": [{"charge": 5, "net_spin_μB": 0, "structure_in_HSE06": "One N lies between the sites, with 2 O at 1.24 Å. A 4-fold site of O is empty, 2.13 Å from the N. Of the host's other atoms, these have drawn apart: In–O from 2.18 to 2.94 Å and In–O from 2.23 to 2.97 Å.", "relaxation_is_a_rough_one_from_an_extended_curve_in": "r²SCAN", "relaxation_energy_eV": {"HSE06": 1.33, "DD-r²SCAN": 1.43, "HISS": 1.52, "r²SCAN": 0.95}, "phonon_energy_meV": {"HSE06": 28, "DD-r²SCAN": 29, "HISS": 30, "r²SCAN": 23}, "Huang_Rhys_factor": {"HSE06": 42.0, "DD-r²SCAN": 45.0, "HISS": 46.0, "r²SCAN": 35.0}}, {"charge": 4, "net_spin_μB": 1, "structure_in_HSE06": "One N lies between the sites, with 2 O at 1.33 to 1.34 Å and 1 In at 2.46 Å. A 4-fold site of O is empty, 2.03 Å from the N. Of the host's other atoms, these have drawn apart: In–O from 2.23 to 2.92 Å.", "relaxation_energy_eV": {"HSE06": 1.43, "DD-r²SCAN": 1.53, "HISS": 1.59, "r²SCAN": 1.23}, "phonon_energy_meV": {"HSE06": 28, "DD-r²SCAN": 29, "HISS": 30, "r²SCAN": 27}, "Huang_Rhys_factor": {"HSE06": 46.0, "DD-r²SCAN": 48.0, "HISS": 48.0, "r²SCAN": 41.0}}], "electron_capture": {"reaction": "N_O(+5) + e⁻ → N_O(+4)", "centre": "attractive", "energy_released_eV": {"HSE06": 2.42, "DD-r²SCAN": 3.05, "HISS": 3.0, "r²SCAN": 2.29}, "barrier_rests_on_an_extended_curve_in": "HSE06, DD-r²SCAN, HISS and r²SCAN", "Marcus's_barrier_eV": {"HSE06": 0.2, "DD-r²SCAN": 0.42, "HISS": 0.34, "r²SCAN": 0.33}, "emitted_light_eV": {"HSE06": 0.99, "DD-r²SCAN": 1.52, "HISS": 1.41, "r²SCAN": 1.06}, "its_width_at_0_K_eV": {"HSE06": 0.49, "DD-r²SCAN": 0.53, "HISS": 0.56, "r²SCAN": 0.42}, "doubts_on_the_cross_section": "With the coupling at N_O(+5) instead, HSE06 gives 1.1e-14 cm². An attractive centre often captures much faster through its hydrogen-like states.", "direct_multiphonon_cross_section_at_300_K_cm²": {"HSE06": 2.4e-16, "DD-r²SCAN": 1e-18, "HISS": 6.8e-18, "r²SCAN": 2.4e-17}, "its_range_among_the_hybrids_in_decades": 2.4, "in_HSE06": {"coupling_eV_per_u½Å": 0.011, "coupling_taken_at": "N_O(+4)", "Sommerfeld_factor_at_300_K": 36.0, "coefficient_at_300_K_cm³_per_s": 6.1e-09, "cross_section_cm²": {"150 K": 7.4e-17, "450 K": 6.3e-16}, "its_activation_energy_near_300_K_eV": 0.06}}, "hole_capture": {"reaction": "N_O(+4) + h⁺ → N_O(+5)", "centre": "repulsive", "energy_released_eV": {"HSE06": 0.18, "DD-r²SCAN": 0.47, "HISS": 0.54, "r²SCAN": -0.62}, "Marcus's_barrier_eV": {"HSE06": 0.26, "DD-r²SCAN": 0.17, "HISS": 0.16, "r²SCAN": 0.67}, "absorbed_light_that_frees_the_carrier_eV": {"HSE06": 1.62, "DD-r²SCAN": 2.0, "HISS": 2.13, "r²SCAN": 0.61}, "doubts_on_the_cross_section": "A point charge overstates the repulsion of so heavy or weakly screened a carrier.", "direct_multiphonon_cross_section_at_300_K_cm²": {"HSE06": "under 1e-24", "DD-r²SCAN": "under 1e-24", "HISS": "under 1e-24", "r²SCAN": "under 1e-24"}, "in_HSE06": {"coupling_eV_per_u½Å": 0.0032, "coupling_taken_at": "N_O(+5)", "Sommerfeld_factor_at_300_K": 3.6e-17}}, "agreement_between_methods": {"the_level_lies": {"in the gap's lower half": "HSE06, DD-r²SCAN and HISS", "outside the gap": "r²SCAN"}, "the_lower_barrier_on_the_curves_is": {"the electron's": "HSE06 and r²SCAN", "the hole's": "DD-r²SCAN and HISS"}, "the_electron's_capture_is": {"inverted": "HSE06, DD-r²SCAN, HISS and r²SCAN"}, "the_hole's_capture_is": {"not inverted": "HSE06, DD-r²SCAN, HISS and r²SCAN"}, "range_of_λ_among_the_hybrids_as_percent_of_its_mean": 12}, "atoms_in_HSE06": {"orbital_that_takes_the_carrier": "By Löwdin's projections at x = 0.5 and one k-point, which can make like atoms differ, it has 50% on N1 (mostly p), 19% on O1 (mostly p) and 18% on O2 (mostly p), and 1% on the half of the atoms that is furthest from the defect.", "bonds_and_near_distances_that_change_most_Å_from_+5_to_+4": ["In6–O2 2.574 → 2.352", "In3–N1 2.628 → 2.459", "In3–O2 2.667 → 2.533", "N1–O2 1.240 → 1.339", "O1–N1 1.235 → 1.332", "In5–O1 2.360 → 2.266"], "columns": "atom | place at x = 0, in Å from the defect's middle | move to x = 1, in Å | moments at x = 0 and 1, in μB | Bader charges likewise", "nearest_atoms": ["N1 | 0.33 0.85 -0.55 | 0.04 -0.17 -0.04 | 0.00 0.57 | 0.54 0.16", "O1 | 1.19 1.42 0.13 | 0.19 -0.11 -0.11 | 0.00 0.16 | -0.68 -0.83", "O2 | 0.04 1.47 -1.58 | 0.03 -0.10 -0.11 | 0.00 0.16 | -0.69 -0.84", "In1 | 1.29 0.01 2.01 | 0.02 0.05 -0.09 | 0.00 0.01 | 1.91 1.92", "In2 | 0.90 -2.15 -0.98 | 0.00 0.01 -0.01 | 0.00 0.01 | 1.93 1.94", "In3 | -2.08 -0.06 -1.08 | 0.12 0.07 0.05 | 0.00 0.01 | 1.91 1.93", "O3 | 2.18 -1.16 0.51 | 0.04 -0.07 0.01 | 0.00 0.00 | -1.28 -1.28", "In4 | -1.87 -2.64 1.46 | 0.01 0.01 -0.01 | 0.00 0.00 | 1.93 1.93", "O4 | -0.31 -3.37 0.17 | 0.00 -0.01 0.00 | 0.00 0.00 | -1.29 -1.29", "In5 | 0.88 3.52 -0.90 | -0.01 -0.20 0.00 | 0.00 0.01 | 1.94 1.97", "O5 | -0.69 -1.18 -2.16 | -0.02 -0.06 -0.02 | 0.00 0.00 | -1.28 -1.28", "O6 | -3.04 -1.34 0.17 | 0.04 0.03 -0.02 | 0.00 0.00 | -1.29 -1.29", "O7 | -0.36 0.94 2.69 | 0.02 0.01 0.00 | 0.00 0.00 | -1.29 -1.30", "In6 | 0.62 -0.03 -3.60 | -0.02 0.05 0.05 | 0.00 0.01 | 1.97 1.98"]}, "curves_in_HSE06": {"columns": "x | Q in u½Å | the cell's energy in eV above its own minimum, of N_O(+5) | of N_O(+4). Brackets mark a point that the curve leaves out, as one charge's electrons are changing their state there or before it, and a dash one that wasn't obtained.", "points": ["-1.40 | -5.05 | 2.604 | –", "-1.04 | -3.73 | 1.405 | –", "-0.69 | -2.47 | 0.606 | –", "-0.34 | -1.22 | 0.147 | (1.761)", "0.00 | 0.00 | 0.000 | 1.212", "0.25 | 0.90 | 0.076 | 0.693", "0.50 | 1.80 | 0.298 | 0.309", "0.75 | 2.70 | 0.651 | 0.078", "1.00 | 3.60 | 1.112 | 0.000", "1.34 | 4.81 | 1.824 | 0.141", "1.69 | 6.09 | (2.604) | 0.602", "2.05 | 7.39 | (3.407) | 1.403", "2.43 | 8.75 | – | 2.601"]}, "host_crystal": {"primitive_cell_Å": ["5.0785 5.0785 5.0785", "5.0785 -5.0785 -5.0785", "-5.0785 5.0785 -5.0785"], "supercell_matrix": [[-1, 1, 0], [-1, -1, -2], [-1, -2, -1]], "nearest_image_Å": 14.4, "means_over_directions_in_r²SCAN": {"optical_permittivity": 4.31, "static_permittivity": 10.5, "mean_longitudinal_optical_phonon_meV": 70}, "masses_of_one_band_and_valley_in_HSE06": {"electron": {"density_of_states": 0.22, "harmonic_mean": 0.22}, "hole": {"density_of_states": 5.0, "harmonic_mean": 4.4}}}, "notes_on_the_results": {"notes_with_values_in_HSE06_unless_they_name_another_method": ["In N_O(+5), N has left its site.", "In N_O(+4), N has left its site.", "In HSE06, DD-r²SCAN, HISS and r²SCAN the charge correction of N_O(+5) is large or fits poorly, so the level is less sure.", "In r²SCAN the level lies outside the gap, so one of the two charges would give up its carrier to a band.", "With no defect, this host traps two holes in HSE06 as an O–O bond, and this level is little deeper than that, if at all. "]}, "run_times": ["HSE06 relaxation and search for lower electronic states in our DFT code, 3 runs (160 atoms): 24 to 36 s each on one H100.", "HSE06 in our DFT code: both charges' relaxations, the points of both curves, and the searches for lower electronic states (160 atoms): 181 s on one H100.", "HSE06 relaxation of the perfect supercell, and band edges in the primitive cell, in our DFT code (160 atoms): 18 s on one H200.", "HSE06 electron–phonon couplings with the band edges in our DFT code (160 atoms): 226 s on one H100.", "DD-r²SCAN in our DFT code: both charges' relaxations, the points of both curves, and the searches for lower electronic states (160 atoms): 321 s on one H100.", "DD-r²SCAN relaxation of the perfect supercell, and band edges in the primitive cell, in our DFT code (160 atoms): 17 s on one H100.", "HISS in our DFT code: both charges' relaxations, the points of both curves, and the searches for lower electronic states (160 atoms): 240 s on one H100.", "HISS relaxation of the perfect supercell, and band edges in the primitive cell, in our DFT code (160 atoms): 38 s on one H200.", "r²SCAN in our DFT code: both charges' relaxations, the points of both curves, and the searches for lower electronic states (160 atoms): 1,197 s on 32 vCPUs (AMD EPYC 9755).", "r²SCAN relaxation of the perfect supercell, and band edges in the primitive cell, in our DFT code (160 atoms): 28 s on 32 vCPUs (AMD EPYC)."]}